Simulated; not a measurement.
{"formula": "CrBO3", "space_group": "R-3c", "property": "electronic permittivity and Born charges", "method": {"name": "HSE06 perturbation theory, with the ions held, on the structure from r²SCAN+U (U = 1 eV on Cr), in its magnetic order", "program": "dft", "known_error": "In our tests of HSE06 on 15 magnetic insulators, beside four in which it gave no value or didn't finish, the electronic permittivity was typically 6% from the measured one, and no crystal's mean error was much over 10%, except in two compounds of Eu, whose values were 20 and 51% too high."}, "notes": ["The indices and the reflectance, at normal incidence, hold well below the gap and above the vibrations, and the polarisability is by Clausius and Mossotti's relation. A single permittivity is a mean over directions, and the single index and the reflectance follow from the mean electronic permittivity. The principal indices are listed lowest first, and the birefringence is their spread.", "Tensors have x along a and y in the plane of a and b, and a Born tensor is that of the atom at its site's listed position, with a row for each direction of the field.", "The structure's stability wasn't tested in HSE06.", "The remaining notes are on the crystal's structure and ground state.", "In our tests on oxides, the gap in r²SCAN with a U missed measured ones by 0.5 eV on average, and was about as often too wide as too narrow.", "r²SCAN+U can choose the wrong magnetic order, or give one to a crystal that really has none."], "caution": "The crystal's structure or ground state is in some doubt; see the notes after the results.", "values": {"electronic_permittivity": 4.06, "refractive_index": 2.02, "principal_refractive_indices": [1.954, 2.045, 2.045], "birefringence": 0.091, "reflectance_below_the_gap": 0.113, "electronic_polarisability_Å3_per_formula_unit": 5.23, "electronic_permittivity_tensor": [[4.18, 0, 0], [0, 4.18, 0], [0, 0, 3.82]], "born_charges_e": [{"site": "Cr", "mean": 3.38, "tensor": [[3.27, -0.06, 0], [0.06, 3.27, 0], [0, 0, 3.59]]}, {"site": "B", "mean": 2.37, "tensor": [[3.05, 0, 0], [0, 3.05, 0], [0, 0, 1.03]]}, {"site": "O", "mean": -1.92, "tensor": [[-2.47, 0, 0], [0, -1.74, -0.68], [0, -0.6, -1.54]]}]}, "structure": {"cell": {"a": 4.585, "c": 14.305}, "sites": [["Cr", "6b", 0, 0, 0], ["B", "6a", 0, 0, 0.25], ["O", "18e", 0.3, 0, 0.25]], "relaxed_in": "r²SCAN+U (U = 1 eV on Cr)", "starting_structure": "a measured one from the Crystallography Open Database"}, "ground_state": {"method": "r²SCAN+U", "program": "dft", "energy_above_hull_meV_per_atom": 0, "magnetic_order": "ferromagnetic", "kind_of_order_is_decided_in_this_method": false}, "notes_on_the_results": {"notes": ["The remaining notes are on the crystal's structure and ground state.", "The magnetic order is undecided, since the lowest states are too close to rank with confidence.", "The gap depends on the order: in r²SCAN+U and on the same k-points, another state, with opposed spins and no net moment, has a gap that is 0.26 eV wider."]}, "run_times": {"this_property": ["HSE06 single point (10 atoms, 4×4×4 k-mesh, spin-polarised): 12 s on 16 vCPUs (AMD EPYC).", "HSE06 DFPT permittivity and Born charges with their ground state (10 atoms, 4×4×4 k-mesh, 4×4×4 k-mesh for the field's response in a reduced basis, 3×3×3 k-mesh for the exact exchange in that response, spin-polarised): 8.1 min on 16 vCPUs (AMD EPYC).", "Together these used 2.2 vCPU-hours."]}}